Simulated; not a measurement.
{"formula": "TiV2Ga", "space_group": "Cmcm", "property": "magnetic moments under pressure", "method": {"name": "r²SCAN, from cells of slightly less and more volume with the shape and atoms relaxed, at 0 K", "program": "dft", "known_error": "In our tests of r²SCAN on three strongly magnetic metals, the net moment's fall with pressure was within 12% of the measured one in two of them, but three times too small in YFe₂, and in 29 crystals whose d ln m/d ln V was 1 or more, another meta-GGA found no magnetic order in half, and typically differed by a factor of two in the rest."}, "caution": "The crystal's structure or ground state is in some doubt; see the notes after the results.", "structure": {"cell": {"a": 3.165, "b": 18.548, "c": 4.027}, "sites": [["Ti", "4c", 0, 0.1948, 0.25], ["V", "4c", 0, 0.5618, 0.25], ["V", "4c", 0, 0.9504, 0.25], ["Ga", "4c", 0, 0.3394, 0.25]], "relaxed_in": "r²SCAN", "starting_structure": "a calculated one from the Alexandria database"}, "values": {"log_moment_slope_with_log_volume": 12.6, "hydrostatic_bulk_modulus_GPa": 136}, "ground_state": {"method": "r²SCAN", "program": "dft", "energy_above_hull_meV_per_atom": 53, "magnetic_order": "antiferromagnetic"}, "notes_on_the_results": {"notes": ["With 2% less and more volume (steps of 0.02 in ln V), and the shape and atoms relaxed, in the same magnetic order, the pressure changes by +2.81 and −2.62 GPa, which is a bulk modulus of 136 GPa. Each 1% of volume changes a by 0.36%, b by 0.25% and c by 0.39%.", "The integral of the spin density's size, which is 0.26 μB per atom, changes by −28.54% when squeezed and by +21.87% when stretched, so d ln m/d ln V is 12.60.", "The remaining notes are on the crystal's structure and ground state.", "DFT often gives a metal weak moments that the real one lacks, so this one's may not be real.", "In its magnetic order, a distortion shifts atoms by up to 0.01 Å, which is averaged out in the structure that is given."]}, "run_times": {"this_property": ["r²SCAN relaxation in a fixed cell, 10 runs (16 atoms, 420 k-points, spin-polarised): from 72 s (2 steps) to 3.1 min (5 steps) on 16 vCPUs (AMD EPYC), summing to 22 min."]}}